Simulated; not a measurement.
{"material": "amorphous Sb₃₆Ge₈Te₅₆", "family": "selector and phase-change alloys", "design": {"base": "Te", "second": "Ge", "second_percent": 8, "third": "Sb", "third_percent": 36, "fourth": null, "fourth_percent": 0}, "nominal_atomic_percent": {"Ge": 8.0, "Sb": 36.0, "Te": 56.0}, "method": "One cell of this glass, which learned potentials quenched from the melt and DFT then relaxed. One cell's values scatter about the glass's. The melts were cooled under a load, which was chosen to bring six trial glasses near their measured densities. So fast a quench leaves more disorder than a real glass has, and the composition may really crystallise or unmix. VASP then calculated the cells in r²SCAN+rVV10 at one k-point, without spin. A learned potential proposes how the ions follow a strain or a field, and directions in which it slides are pinned. That can leave one cell's modulus a fifth too high. The moduli are Voigt's averages, an upper bound. Neighbours are counted within 0.4 Å of the sum of their covalent radii but not across four-membered rings, and their means are over the atoms. The mean bond length averages each kind of bond's median. The formation energy is from the elements' crystals and molecules, with no correction. The electrons' responses are plain r²SCAN's. The spectrum is of independent electrons on a finer mesh, with the empty bands raised by HSE06's shift. Tauc's line is fitted where α is 100,000 to 400,000 per cm. The index is at 1550 nm, from that spectrum alone. The index leaves out the defects' absorption, below the Tauc gap or under 0.25 eV in r²SCAN. A nearly gapless cell's index can be a fifth from the others'.", "check_against_measurements": {"summary": "Against measurements on chalcogenide films and glasses, this method's mean error, and its root-mean-square error in a change, were: density 3% low and 4% (32 cases, and 1 with no value); Young's modulus 14% low and 20% (32 cases); index 7% high and 11% (18 cases); dielectric constant κ 4% high and 24% (8 cases, and 2 with no value); Tauc gap 22% low and 29% (27 cases). Over amorphous materials of all sorts, they were 1% high and 2% for 50 bond lengths, and 1% high and 13% for 53 coordination numbers. Between like materials the Tauc gap did no better than predicting no change. There were too few cases to judge dielectric constant κ. No formation energy or thermal conductivity was compared.", "properties": {"density": {"bar": "met", "least_change_taken_as_resolved": "10%"}, "Young's modulus": {"bar": "missed, with an error in a change of 20%, against a bar of 13% and 44% for predicting no change", "least_change_taken_as_resolved": "22%"}, "refractive index": {"bar": "missed, with an error in a change of 11%, against a bar of 3.5% and 22% for predicting no change", "least_change_taken_as_resolved": "13%"}, "mean bond length": {"bar": "missed, with an error in a change of 2.7% among films, against a bar of 2% and 22% for predicting no change", "least_change_taken_as_resolved": "4%"}, "mean coordination number": {"bar": "missed, with an error in a change of 13% (15% among films), against a bar of 10% and 69% for predicting no change", "least_change_taken_as_resolved": "17%"}}, "failed": {"Tauc gap, between like materials": "an error in a change of 29%, against a bar of 9% and 24% for predicting no change"}}, "atoms_in_the_cell": {"Ge": 8, "Sb": 36, "Te": 56}, "density_g_per_cm3": 5.727, "youngs_modulus_gpa": 20.13, "mean_coordination": 2.68, "mean_bond_length_angstrom": 2.836, "formation_energy_ev_per_atom": 0.018, "bulk_modulus_gpa": 17.256, "shear_modulus_gpa": 7.709, "failures": [], "structure_from_the_learned_potential": {"cubic_cell_side_angstrom": 14.954, "positions_angstrom": {"Ge": [[14.505, 0.867, 12.808], [5.719, 8.235, 5.028], [8.258, 7.768, 11.508], [12.782, 9.98, 14.942], [13.02, 1.807, 4.917], [1.801, 10.672, 11.024], [12.51, 13.615, 1.086], [5.754, 3.425, 4.85]], "Sb": [[9.469, 1.597, 6.259], [11.259, 14.457, 13.756], [2.85, 5.907, 4.119], [8.609, 6.494, 4.513], [6.406, 1.918, 9.116], [10.087, 6.518, 0.051], [11.044, 11.491, 11.997], [11.864, 8.041, 6.373], [1.841, 1.36, 0.779], [12.847, 14.242, 7.658], [1.096, 9.925, 5.391], [0.336, 7.24, 13.171], [8.404, 11.142, 9.017], [4.586, 0.05, 6.254], [0.998, 12.769, 8.35], [13.932, 11.351, 6.778], [13.383, 4.812, 11.532], [0.628, 6.875, 7.692], [4.652, 8.339, 11.634], [14.613, 11.11, 3.173], [3.97, 1.875, 12.262], [3.4, 3.983, 7.696], [11.185, 13.276, 3.933], [8.787, 11.278, 13.833], [1.469, 9.535, 14.825], [4.297, 11.992, 3.352], [5.884, 5.528, 14.568], [5.174, 14.113, 0.011], [0.981, 3.797, 10.493], [8.509, 10.657, 5.126], [7.446, 3.714, 13.021], [9.488, 4.962, 8.646], [4.909, 13.286, 10.03], [10.169, 9.247, 10.341], [3.528, 7.677, 0.728], [11.718, 4.283, 2.536]], "Te": [[10.77, 1.242, 3.594], [12.362, 2.062, 11.607], [14.202, 8.628, 1.771], [0.427, 4.027, 7.602], [12.269, 5.658, 9.044], [10.489, 10.502, 1.062], [6.413, 4.446, 7.156], [1.805, 5.566, 1.46], [3.421, 10.967, 13.057], [3.435, 6.915, 7.296], [12.288, 2.1, 7.442], [11.078, 7.007, 3.134], [3.051, 10.864, 8.722], [6.678, 13.766, 7.863], [14.655, 12.164, 10.873], [9.573, 5.536, 12.132], [3.15, 2.848, 5.06], [2.623, 13.078, 5.589], [6.837, 8.258, 13.706], [3.535, 6.016, 12.915], [11.66, 10.166, 4.492], [12.721, 8.475, 12.816], [6.503, 11.134, 11.109], [4.96, 2.575, 14.823], [9.82, 13.31, 10.245], [1.433, 8.096, 10.738], [3.488, 8.761, 3.506], [14.205, 3.913, 3.935], [14.836, 7.334, 4.986], [14.153, 0.664, 1.678], [6.541, 7.239, 9.641], [0.74, 3.133, 13.673], [9.017, 7.967, 6.979], [8.645, 13.967, 14.538], [5.814, 10.641, 6.21], [10.302, 4.381, 5.935], [3.297, 0.927, 8.614], [4.341, 14.8, 2.599], [5.51, 5.332, 3.129], [10.784, 2.274, 13.934], [14.295, 14.519, 5.2], [12.964, 9.476, 8.593], [12.679, 5.358, 0.102], [7.555, 8.925, 3.066], [6.319, 0.309, 11.645], [14.093, 12.171, 14.441], [5.429, 4.038, 10.823], [8.601, 4.372, 1.09], [9.277, 2.219, 9.511], [1.932, 12.009, 1.724], [0.308, 1.08, 10.216], [7.23, 1.435, 4.215], [5.6, 11.385, 0.657], [10.303, 13.44, 6.676], [8.462, 12.867, 3.261], [2.465, 14.328, 13.809]]}}, "structure_relaxed_by_dft": {"cubic_cell_side_angstrom": 15.199, "positions_angstrom": {"Ge": [[14.689, 0.923, 12.99], [5.803, 8.289, 5.036], [8.437, 7.939, 11.719], [12.958, 10.19, 0.065], [13.147, 1.825, 5.126], [1.833, 10.862, 11.188], [12.677, 14.003, 1.15], [5.819, 3.399, 4.958]], "Sb": [[9.577, 1.526, 6.514], [11.5, 14.804, 13.994], [2.953, 6.002, 4.024], [8.66, 6.439, 4.708], [6.558, 1.948, 9.33], [10.144, 6.641, 0.232], [11.274, 11.783, 12.204], [12.092, 8.273, 6.426], [1.856, 1.491, 0.73], [13.114, 14.411, 7.772], [1.229, 9.989, 5.431], [0.233, 7.475, 13.39], [8.579, 11.333, 9.257], [4.639, 15.153, 6.384], [1.059, 12.978, 8.393], [14.316, 11.488, 6.821], [13.563, 4.859, 11.681], [0.654, 6.854, 7.759], [4.775, 8.591, 11.656], [14.948, 11.246, 3.255], [4.045, 1.965, 12.386], [3.539, 4.05, 7.84], [11.338, 13.38, 4.057], [9.014, 11.527, 14.084], [1.398, 9.82, 14.969], [4.39, 12.274, 3.287], [5.828, 5.748, 14.691], [5.31, 14.428, 0.006], [0.917, 3.836, 10.554], [8.639, 10.687, 5.186], [7.577, 3.914, 13.335], [9.695, 5.039, 8.937], [4.983, 13.514, 10.221], [10.363, 9.479, 10.639], [3.486, 7.917, 0.56], [12.055, 4.088, 2.315]], "Te": [[10.851, 1.27, 3.895], [12.573, 2.152, 11.727], [14.497, 8.816, 1.767], [0.428, 4.005, 7.675], [12.44, 5.846, 9.273], [10.612, 10.531, 1.089], [6.476, 4.424, 7.247], [1.879, 5.743, 1.38], [3.483, 11.136, 13.203], [3.476, 6.954, 7.45], [12.474, 2.037, 7.667], [11.11, 6.72, 3.159], [3.097, 11.069, 8.87], [6.703, 13.923, 8.027], [14.999, 12.461, 11.002], [9.725, 5.756, 12.466], [3.229, 2.848, 5.226], [2.654, 13.251, 5.648], [6.804, 8.503, 13.755], [3.597, 6.235, 12.961], [11.861, 10.26, 4.407], [12.836, 8.682, 13.13], [6.656, 11.402, 11.328], [4.983, 2.743, 14.956], [9.941, 13.554, 10.435], [1.264, 8.304, 10.932], [3.601, 8.799, 3.426], [14.282, 3.964, 4.098], [15.168, 7.419, 5.055], [14.446, 0.699, 1.768], [6.764, 7.393, 9.83], [0.664, 3.174, 13.918], [9.278, 8.01, 7.033], [8.899, 14.208, 14.887], [5.969, 10.689, 6.226], [10.331, 4.33, 6.212], [3.446, 0.916, 8.736], [4.454, 15.065, 2.608], [5.632, 5.253, 3.141], [10.972, 2.378, 14.038], [14.452, 14.775, 5.257], [13.161, 9.721, 8.658], [12.858, 5.763, 0.166], [7.735, 8.87, 3.139], [6.392, 0.35, 11.855], [14.216, 12.421, 14.794], [5.458, 4.084, 10.913], [8.741, 4.254, 0.93], [9.422, 2.351, 9.836], [1.959, 12.21, 1.764], [0.455, 1.049, 10.477], [7.325, 1.383, 4.447], [5.78, 11.718, 0.64], [10.588, 13.536, 6.816], [8.587, 12.991, 3.473], [2.568, 14.644, 14.088]]}}, "run_times": ["melt and quench on a learned NEP in LAMMPS, and an anneal on PET-MAD-S 1.6, 6 runs (100 atoms): 981 to 1,308 s each on 4 vCPUs (AMD EPYC).", "r²SCAN+rVV10 relaxation in VASP, 5 runs (100 atoms): 691 to 1,459 s each on 16 vCPUs (AMD EPYC, Intel Xeon).", "r²SCAN response to a field in VASP, 2 runs (100 atoms): 2,960 to 2,986 s each on 16 vCPUs (Intel Xeon).", "r²SCAN+rVV10 force constants in VASP (100 atoms): 509 s on 16 vCPUs (AMD EPYC).", "r²SCAN+rVV10 elastic constants in VASP, 5 runs (100 atoms): 923 to 1,679 s each on 16 vCPUs (AMD EPYC, Intel Xeon).", "HSE06 levels in VASP, 3 runs (100 atoms): 153 to 280 s each on 16 vCPUs (AMD EPYC, Intel Xeon).", "r²SCAN optical spectrum in VASP, 3 runs (100 atoms): 375 to 1,097 s each on 16 vCPUs (AMD EPYC, Intel Xeon).", "r²SCAN response to a field in VASP, with no result: 92 s on 16 vCPUs (Intel Xeon)."]}